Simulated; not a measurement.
{"formula": "AgMgScF6", "space_group": "P-31c", "property": "dielectric response", "method": {"name": "r²SCAN perturbation theory, at 0 K", "program": "dft", "known_error": "In our tests against measurements, in r²SCAN, electronic permittivities under 5, in transition metals' compounds, were typically 10% off (4 crystals), and static ones under 20 were 4% off (85, mostly measured at room temperature)."}, "notes": ["The indices and the reflectance, at normal incidence, hold well below the gap and above the vibrations, and the polarisability is by Clausius and Mossotti's relation. A single permittivity is a mean over directions, and the single index and the reflectance follow from the mean electronic permittivity. The principal indices are listed lowest first, and the birefringence is their spread.", "Tensors have x along a and y in the plane of a and b, and a Born tensor is that of the atom at its site's listed position, with a row for each direction of the field.", "The listed frequencies are harmonic, at Γ and transverse, with each degenerate set given once. Stability away from Γ wasn't calculated.", "The remaining notes are on the crystal's structure and ground state.", "r²SCAN puts Cu's and Ag's filled d levels too high, so such a compound's gap is typically 1 to 2 eV too narrow, and can close."], "structure": {"cell": {"a": 5.403, "c": 9.994}, "sites": [["Ag", "2b", 0, 0, 0], ["Mg", "2c", "1/3", "2/3", 0.25], ["Sc", "2d", "2/3", "1/3", 0.25], ["F", "12i", 0.0044, 0.3758, 0.1436]], "relaxed_in": "r²SCAN", "starting_structure": "a calculated one from the Alexandria database"}, "values": {"static_permittivity": 6.42, "electronic_permittivity": 2.27, "ionic_permittivity": 4.15, "refractive_index": 1.51, "principal_refractive_indices": [1.49, 1.517, 1.517], "birefringence": 0.026, "reflectance_below_the_gap": 0.041, "electronic_polarisability_Å3_per_formula_unit": 8.99, "static_permittivity_tensor": [[6.29, 0, 0], [0, 6.29, 0], [0, 0, 6.7]], "electronic_permittivity_tensor": [[2.3, 0, 0], [0, 2.3, 0], [0, 0, 2.22]], "born_charges_e": [{"site": "Ag", "mean": 1.36, "tensor": [[1.34, -0.06, 0], [0.06, 1.34, 0], [0, 0, 1.4]]}, {"site": "Mg", "mean": 2.01, "tensor": [[2.17, 0, 0], [0, 2.17, 0], [0, 0, 1.67]]}, {"site": "Sc", "mean": 3.49, "tensor": [[3.66, 0, 0], [0, 3.66, 0], [0, 0, 3.15]]}, {"site": "F", "mean": -1.14, "tensor": [[-1.43, -0.08, 0.35], [-0.01, -0.97, -0.21], [0.38, -0.17, -1.04]]}], "infrared_active_frequencies_cm-1": [73, 74, 100, 110, 156, 191, 211, 281, 339, 373, 383, 414, 456, 475], "permittivity_that_each_adds": [0.02, 1.01, 0.91, 0.01, 0.01, 0.03, 0.3, 0.06, 0.0, 0.12, 0.03, 1.15, 0.41, 0.09], "other_optical_frequencies_cm-1": [54, 81, 96, 127, 139, 179, 197, 205, 223, 269, 335, 365, 385, 407, 408, 415, 471, 495, 496, 577], "highest_polar_longitudinal_frequency_cm-1": 582}, "ground_state": {"method": "r²SCAN", "program": "dft", "energy_above_hull_meV_per_atom": 52, "magnetic_order": "none"}, "notes_on_the_results": {"notes": ["Of the 4.15 that the ions add to the mean permittivity, 1.15 comes from the vibration at 414 cm⁻¹ (kinetic energy 45% F, 43% Mg and 12% Sc), 1.01 from that at 74 cm⁻¹ (49% Ag and 47% F) and 0.91 from that at 100 cm⁻¹ (62% Ag and 26% F). The polar vibrations' mean frequency, weighted by what each adds and taken over inverse squares, is 119 cm⁻¹.", "The lowest optical vibration's kinetic energy is 64% F, 23% Sc and 13% Mg, and the highest one's 49% F, 32% Sc and 19% Mg.", "The structure's symmetry forbids piezoelectricity."]}, "run_times": {"this_property": ["r²SCAN DFPT Γ-point phonons, permittivity and Born charges with their ground state (18 atoms, 48 k-points, further k-points of its own for the field's response): 35 s on 16 vCPUs (AMD EPYC)."]}}